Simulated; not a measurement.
{"formula": "RuRh3In4", "space_group": "P4/mmm", "property": "electric field gradients and quadrupole couplings", "method": {"name": "r²SCAN", "program": "dft", "known_error": "In our tests on 74 crystals, 83 quadrupole couplings of various elements lay typically 10% from the measured ones, and within 25% four times in five, though small ones can be far off."}, "notes": ["The gradients are for atoms at rest. Vzz is the tensor's principal value of largest size. A coupling is the size of eQVzz/h, for the isotope's tabulated quadrupole moment Q (Stone, IAEA, INDC(NDS)-0833, 2021). A site's number counts its element's sites in the structure's order.", "Spin–orbit coupling is left out, which can move the gradients at and beside In. In our tests it moved some heavy elements' by next to nothing, and Bi's in Bi₂Se₃ by over half."], "caution": "Some of these results are doubtful; see the notes after them.", "structure": {"cell": {"a": 3.208, "c": 12.762}, "sites": [["Ru", "1a", 0, 0, 0], ["Rh", "1b", 0, 0, 0.5], ["Rh", "2g", 0, 0, 0.2515], ["In", "2h", 0.5, 0.5, 0.1227], ["In", "2h", 0.5, 0.5, 0.3741]], "relaxed_in": "r²SCAN", "starting_structure": "a calculated one from the Alexandria database"}, "values": {"sites": {"Ru": {"Vzz_1e21_V_per_m2": 2.97, "asymmetry": 0.0, "isotope": "101Ru", "quadrupole_coupling_size_MHz": 33.0, "highest_NQR_line_MHz": 9.91}, "Rh1": {"Vzz_1e21_V_per_m2": -1.47, "asymmetry": 0.0}, "Rh2": {"Vzz_1e21_V_per_m2": -0.67, "asymmetry": 0.0}, "In1": {"Vzz_1e21_V_per_m2": 1.09, "asymmetry": 0.0, "Vzz_axis": "along c", "isotope": "115In", "quadrupole_coupling_size_MHz": 20.3, "highest_NQR_line_MHz": 3.38}, "In2": {"Vzz_1e21_V_per_m2": 0.19, "asymmetry": 0.0, "Vzz_axis": "along c", "isotope": "115In", "quadrupole_coupling_size_MHz": 3.5, "highest_NQR_line_MHz": 0.583}}}, "ground_state": {"method": "r²SCAN", "program": "dft", "energy_above_hull_meV_per_atom": 31, "magnetic_order": "none"}, "notes_on_the_results": {"notes": ["By Löwdin's projections, In1's p orbital along the axis of Vzz holds 0.69 electrons, and the two across it 0.70 each on average; In2's p orbital along the axis of Vzz holds 0.69 electrons, and the two across it 0.69 each on average. These counts move charge from anions to cations, so they compare only between sites with like neighbours, and to about 0.03 electron. In our tests an imbalance of under 0.2 electron followed the gradient poorly.", "At Ru, Rh1 and Rh2, a coarser mesh of k-points may change the gradient by up to a quarter, or by 0.04 × 10²¹ V/m² where it is small."]}, "run_times": {"this_property": ["r²SCAN single point with electric field gradients (8 atoms, 3,240 k-points): 15 s on 16 vCPUs (AMD EPYC).", "r²SCAN single point with electric field gradients (8 atoms, 1,452 k-points): 27 s on 4 vCPUs (AMD EPYC).", "r²SCAN single point (8 atoms, 676 k-points): 22 s on 4 vCPUs (AMD EPYC).", "Together these used 7.3 vCPU-minutes."]}}